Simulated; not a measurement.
{"formula": "AgCuZrSe3", "space_group": "Cmcm", "property": "orbital make-up of the electronic states", "method": {"name": "r²SCAN, with Löwdin's projections of the states", "program": "our DFT code", "known_error": "In our tests on 61 crystals, our DFT code and VASP agreed within 0.05 eV on a centre and 1 point on a share nine times in ten, but another choice of orbitals often changes a share by 10 to 60% of itself, and typically moves a centre by 0.1 eV, or by 0.3 for an early metal's d and 0.7 for a metal's p."}, "notes": ["Our DFT code projects the states on free atoms' orbitals, made orthogonal by Löwdin's method, and our own script averages over energy, so counts and shares are approximate.", "A shell's centre is the mean energy of the middle 80% of its filled states, over all its element's atoms, and its marks are the means around their 10% and 90% points. Its count includes its share of the bonds, so a formally empty shell has one too.", "Energies are from the valence-band top, and states are counted down to −12 eV, or −17 for Zr 4d and Se 4p. A shell may have gaps between its marks, so its centre is a mean and needn't be a level. Weight in a distant band can pull a mark far out, and the centre too.", "The shares of the highest filled and the lowest empty state are means over any states that are degenerate with them. Those within 0.3 eV can differ, since a flatter band nearby can outweigh that state.", "The rest of the states lies in shells that aren't named, such as most elements' outer s, or in no orbital, as between the atoms. Most metals' empty p shells aren't projected on, so their neighbours' counts and shares take in part of that weight.", "These states are calculated without spin–orbit coupling, which would split Se 4p.", "The remaining notes are on the crystal's structure and ground state.", "r²SCAN puts Cu's and Ag's filled d levels too high, so such a compound's gap is typically 0.6 to 1.1 eV too narrow, and can close."], "values": {"filled_shells": {"Ag 4d": {"electrons_per_atom": 9.9, "centre_eV": -3.87, "lower_mark_eV": -4.8, "upper_mark_eV": -2.6}, "Cu 3d": {"electrons_per_atom": 9.7, "centre_eV": -2.69, "lower_mark_eV": -4.1, "upper_mark_eV": -1.2}, "Zr 4d": {"electrons_per_atom": 2.8, "centre_eV": null, "lower_mark_eV": null, "upper_mark_eV": -1.3}, "Se 4p": {"electrons_per_atom": 4.7, "centre_eV": -3.4, "lower_mark_eV": -5.4, "upper_mark_eV": -1.0}}, "shares_within_0.3_eV_of_the_valence_band_top_percent": {"Se 4p": 65, "Cu 3d": 25, "Zr 4d": 5, "Ag 4d": 2, "the rest": 2}, "shares_within_0.3_eV_of_the_conduction_band_bottom_percent": {"Zr 4d": 75, "Se 4p": 14, "Cu 3d": 2, "Ag 4d": 1, "the rest": 8}, "shares_of_the_highest_filled_state_percent": {"Se 4p": 74, "Cu 3d": 23, "Ag 4d": 2, "the rest": 2}, "shares_of_the_lowest_empty_state_percent": {"Zr 4d": 77, "Se 4p": 8, "Ag 4d": 1, "the rest": 14}}, "structure": {"cell": {"a": 3.8, "b": 12.958, "c": 10.187}, "sites": [["Ag", "4c", 0, 0.2264, 0.25], ["Cu", "4c", 0, 0.532, 0.25], ["Zr", "4a", 0, 0, 0], ["Se", "4c", 0, 0.911, 0.25], ["Se", "8f", 0, 0.36, 0.5585]], "relaxed_in": "r²SCAN", "starting_structure": "a calculated one from the Open Quantum Materials Database"}, "ground_state": {"method": "r²SCAN", "program": "our DFT code", "energy_above_hull_meV_per_atom": 47, "magnetic_order": "none"}, "notes_on_the_results": {"notes": ["Part of Zr 4d lies far down, among the s bands, which pull its lower mark down to −9.4 eV, and can pull its centre too, which comes out at −3.50 eV, so neither is given as a value."]}, "run_times": {"this_property": ["Our DFT code, r²SCAN single point with density of states (12 atoms, 192 k-points, 1,350-point k-mesh for the density of states): 36 s on 16 vCPUs (AMD EPYC)."]}}